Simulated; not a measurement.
{"property": "XPS core-level shifts at a defect", "host": "zinc-blende CdTe", "formula": "CdTe", "space_group": "F-43m", "defect": "Au on a site of Cd", "symbol": "Au_Cd(-1)", "charge": -1, "series": ["Core-level shifts of the host's atoms around a guest on a site of Cd in zinc-blende CdTe"], "method": "Every value is calculated by DFT, and not measured, in the plane-wave PAW program VASP 6.6.1. The cell has 216 sites, on a lattice from r²SCAN in our DFT code, with one mean-value k-point, a cutoff of 320 eV and the PAW files Au, Cd and Te_GW. The start is the lowest state of this charge in an earlier search of many sites, shapes and spins, in r²SCAN and HSE06. Its relaxation is in the meta-GGA r²SCAN, as a closed shell. That state's bonds, charges and core levels are used to choose at most three atoms, within 5.5 Å of the defect. On that structure, r²SCAN, the screened hybrid HSE06 and the GGA PBEsol give each one's binding energy as the difference of two total energies (ΔSCF), without and with a whole core hole. Its electron leaves the cell, the valence electrons relax, and the atoms and the other core electrons are held. The hole has no spin, and there is no spin–orbit coupling. Such an energy holds a constant of the PAW file, so only its shift is given, from a reference in the same supercell. Our own code aligns each cell with the perfect one by its far atoms' core levels, and takes out the potential of a charged defect's images, as Kumagai and Oba's point charges (Phys. Rev. B 89, 195205) in the crystal's calculated static permittivity. Bader charges are from critic2, with the smooth valence density summed in the whole density's basins, so they can differ from all-electron ones. The warm-ups start from neutral atoms' density, which in a charged cell draws a harmless warning from VASP's mixer (BRMIX).", "definitions": "A positive shift is to a higher binding energy. It's that between two peaks of one sample, with one Fermi level, in the limit of few defects. A defect that moves the Fermi level also moves all the peaks together, which isn't counted. A charged defect's own potential is counted, with no screening by free carriers or by a nearby defect of the other sign. The initial-state part is from the Kohn–Sham core level in the ground state, and the screening part is the rest, which is negative where the electrons screen the hole better than at the reference. The final state is the one that an SCF with a closed shell reached, and there are no satellites, widths or intensities. Few atoms lie beside a dilute defect, so a shift doesn't show that its peak could be seen. A small v is a vacancy.", "lab_check": "This method missed its lab check, whose mark was a mean miss of 25%. On 36 shifts of a host's atom with one or two known bonds changed, r²SCAN's mean miss was 0.63 eV, or 56% of the measured shifts' mean size (59% in HSE06 and 52% in PBEsol). Of the 34 that were measured at 0.3 eV or more, it gave 33 the right sign and 1 almost no shift, but it gave the smaller shift of Si–H in silicon the wrong sign. All are lines of O, C, Si, Ge or As, so no metal's line was checked, and none was measured at a lone defect in a bulk crystal. They are of the same bond at a surface, at an interface or in a film, where its strain, screening and charge differ. Our shift was too large in 13 of the 14 where our defect was charged (mostly O–H), and too small in 15 of the 22 where it was neutral. On 6 shifts between two forms of a guest, mostly in heavily doped or implanted samples, r²SCAN's mean miss was 2.55 eV (89%), with every sign right. Most of that miss is from two shifts in SiO₂ between forms of opposite charge, which it made about 2.5 times too large.", "known_error": "In our tests in r²SCAN, a cell about twice as large moved 35 shifts at 16 charged defects by a mean 0.02 eV (1.5% of their mean size) and at most 0.08, and 12 shifts at 6 neutral ones by a mean 0.04 eV (6%) and at most 0.15, at a deep defect in silicon. A cutoff of 600 eV with harder PAW files for the light elements moved 20 shifts by a mean 0.01 eV (0.7%). Like atoms' core levels in the perfect cells differ by up to 0.04 eV, and mostly by under 0.01, so a shift of under 0.1 eV means little. Searching 47 defects again, with three times the random moves, found a state that was over 0.1 eV lower at 5 of their 154 stable charges (3%), all in oxides.", "notes": ["Au's own line isn't given, as this defect is the reference for Au's other forms in this crystal."], "lines": [{"line": "Te 3d", "atom": "Te3", "which": "the Te whose bonds the defect changes most, or one of several such, which is on or near a site of its own, 2.7 Å from the nearest part of the defect", "neighbours_in_r²SCAN": "1 Au at 2.75 Å and 3 Cd at 2.81 Å", "Bader_charge_in_r²SCAN_e": -0.43, "against": "the line of Te in the perfect crystal", "shift_eV": {"r²SCAN": -0.41, "HSE06": -0.44, "PBEsol": -0.36}, "agreement_between_methods": "The three methods agree on the sign. They span 0.08 eV, or 20% of their mean size.", "parts_in_r²SCAN_eV": {"initial_state": -0.34, "screening": -0.07}, "alignment_and_images_included_in_r²SCAN_eV": -0.18, "reference_sites_in_r²SCAN": [{"neighbours": "4 Cd at 2.84 Å", "Bader_charge_e": -0.6}]}, {"line": "Cd 3d", "atom": "Cd13", "which": "of the Cd at and around the defect, the one with the largest initial-state shift, which is on or near a site of its own, 4.6 Å from the nearest part of the defect", "neighbours_in_r²SCAN": "4 Te at 2.80 to 2.86 Å", "Bader_charge_in_r²SCAN_e": 0.59, "against": "the line of Cd in the perfect crystal", "shift_eV": {"r²SCAN": -0.33, "HSE06": -0.33, "PBEsol": -0.3}, "agreement_between_methods": "The three methods agree on the sign. They span 0.03 eV, or 9% of their mean size.", "parts_in_r²SCAN_eV": {"initial_state": -0.3, "screening": -0.03}, "alignment_and_images_included_in_r²SCAN_eV": -0.17, "reference_sites_in_r²SCAN": [{"neighbours": "4 Te at 2.84 Å", "Bader_charge_e": 0.6}]}], "structure_in_r²SCAN": {"shape": "One Au lies on a 4-fold site of Cd, with 4 Te at 2.74 to 2.75 Å.", "largest_force_eV_per_Å": 0.01, "triplet_above_the_closed_shell_at_this_structure_and_k_point_eV": 1.49, "nearest_and_most_shifted_atoms": {"columns": "atom, x, y and z (Å from the defect's middle), Bader charge (e), and initial-state shift (eV; Cd 3d and Te 3d) from its own site in the perfect crystal, or for one of the defect's own atoms from its reference", "rows": ["Au1 0.000 0.000 0.000 -0.23 –", "Te2 -1.580 -1.589 1.583 -0.43 -0.35", "Te3 -1.575 1.587 -1.594 -0.43 -0.34", "Te4 1.597 1.588 1.578 -0.43 -0.35", "Te5 1.594 -1.582 -1.593 -0.43 -0.35", "Cd6 -3.234 -0.037 3.235 +0.59 -0.30", "Cd7 -3.231 3.244 -0.049 +0.59 -0.30", "Cd8 -3.232 -3.242 0.029 +0.59 -0.30", "Cd9 -0.028 -3.242 3.235 +0.59 -0.30", "Cd10 0.052 3.244 3.234 +0.59 -0.30", "Cd11 -3.230 0.041 -3.251 +0.59 -0.30", "Cd12 3.253 0.042 3.232 +0.59 -0.30", "Cd13 3.251 -3.238 -0.051 +0.59 -0.30", "Cd14 0.053 -3.239 -3.250 +0.59 -0.30", "Cd15 -0.028 3.243 -3.250 +0.59 -0.30", "Cd16 3.253 3.243 0.031 +0.59 -0.30", "Cd17 3.252 -0.039 -3.250 +0.59 -0.30"]}, "primitive_cell_Å": ["3.2787 -3.2787 0.0000", "-3.2787 0.0000 -3.2787", "3.2787 3.2787 0.0000"], "supercell_matrix": [[-3, -6, -3], [-3, 0, 3], [-3, 0, -3]], "nearest_image_Å": 19.7}, "run_times": ["r²SCAN relaxation in VASP, with core levels and a triplet's single point (216 atoms): 3,789 s on 16 vCPUs (Intel Xeon).", "r²SCAN relaxation of the perfect cell in VASP, with core levels (216 atoms): 1,719 s on 16 vCPUs (AMD EPYC).", "r²SCAN single point in VASP, and its Bader charges in critic2, 2 runs (216 atoms): 954 to 2,111 s each on 16 vCPUs (AMD EPYC, Intel Xeon).", "r²SCAN single points without a core hole and with each, in VASP, from a semilocal warm-up, 3 runs (216 atoms): 1,744 to 4,147 s each on 16 vCPUs (AMD EPYC, Intel Xeon).", "HSE06 single point without a core hole, in VASP, from a semilocal warm-up, 2 runs (216 atoms): 5,379 to 5,432 s each on 16 vCPUs (AMD EPYC, Intel Xeon).", "HSE06 single point with a core hole, in VASP, from a semilocal warm-up, 4 runs (216 atoms): 4,794 to 8,454 s each on 16 vCPUs (AMD EPYC, Intel Xeon).", "PBEsol single points without a core hole and with each, in VASP, from a semilocal warm-up, 3 runs (216 atoms): 1,318 to 3,238 s each on 16 vCPUs (AMD EPYC, Intel Xeon).", "PBEsol single point without a core hole, in VASP, from a semilocal warm-up (216 atoms): 646 s on 16 vCPUs (Intel Xeon)."]}